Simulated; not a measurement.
{"formula": "Ti2TaNi9", "space_group": "P4/mmm", "property": "relaxed structure and formation energy", "method": {"name": "r²SCAN", "program": "dft", "known_error": "On alloys and other crystals with few anions or none in our tests, it missed measured formation enthalpies by 0.05 eV per atom and volumes by 1.5% on average. Its competing phases and elements may have used any of our builds. Put on one zero, their energies agreed within 0.13 meV per atom in nine of ten, but about one magnetic run in fifty ended in another state."}, "notes": ["A learned potential took the relaxation's first steps, and DFT finished it. No distortion of lower symmetry was looked for, except any that an order of spins or orbitals brings, so the crystal may be unstable against one.", "The values with spin–orbit coupling rest on a further run, with no atom moved. All the others leave it out.", "The hull is built from a list of measured and predicted phases of these elements, in the same method. Most of those were relaxed by a learned potential and then loosely by DFT, which in a few left the potential's cell as it was.", "In our tests the cohesive energies of 22 transition metals missed by 0.4 eV per atom on average, and a compound carries its elements' errors in proportion.", "The states at the Fermi level are averaged over about 0.1 eV.", "A label such as Ni1 counts that element's sites, in the structure's order.", "The formation energy is relative to ω-Ti (lower in r²SCAN than its usual form), bcc Ta and ferromagnetic fcc Ni.", "Our list of phases has no other structure of this formula, so none was compared."], "structure": {"cell": {"a": 3.599, "c": 10.794}, "sites": [["Ti", "2g", 0, 0, 0.3373], ["Ta", "1a", 0, 0, 0], ["Ni", "1c", 0.5, 0.5, 0], ["Ni", "2e", 0, 0.5, 0.5], ["Ni", "2h", 0.5, 0.5, 0.3341], ["Ni", "4i", 0, 0.5, 0.1692]], "relaxed_in": "r²SCAN", "before_relaxation": {"source": "a calculated one from the Alexandria database", "space_group": "P4/mmm", "cell": {"a": 3.637, "c": 10.898}, "sites": [["Ti", "2g", 0, 0, 0.3371], ["Ta", "1a", 0, 0, 0], ["Ni", "1c", 0.5, 0.5, 0], ["Ni", "2e", 0, 0.5, 0.5], ["Ni", "2h", 0.5, 0.5, 0.3342], ["Ni", "4i", 0, 0.5, 0.1693]]}}, "values": {"formation_energy_eV_per_atom": -0.355, "energy_above_hull_meV_per_atom": 69, "cohesive_energy_eV_per_atom": 5.29, "band_gap_eV": 0.0, "states_at_fermi_level_per_eV_per_atom": 0.84, "unenhanced_sommerfeld_coefficient_mJ_per_K2_per_mol_of_atoms": 1.99, "density_g_per_cm3": 9.56, "volume_Å3_per_atom": 11.65, "magnetic_order": "none", "formation_energy_with_spin_orbit_eV_per_atom": -0.358, "band_gap_with_spin_orbit_eV": 0.0, "states_at_fermi_level_with_spin_orbit_per_eV_per_atom": 0.79, "dimensions_of_bonding": 3, "is_polar": false, "nearest_neighbours_Å": {"Ti–Ni": 2.51, "Ni–Ni": 2.53, "Ta–Ni": 2.54}, "neighbours": {"Ti": "12 Ni (4 at 2.51, 4 at 2.54 and 4 at 2.56 Å) [cuboctahedron]", "Ta": "12 Ni (4 at 2.54 and 8 at 2.56 Å) [cuboctahedron]", "Ni1": "4 Ta at 2.54 Å and 8 Ni at 2.56 Å [cuboctahedron]", "Ni2": "4 Ti at 2.51 Å and 8 Ni at 2.54 Å [cuboctahedron]", "Ni3": "8 Ni (4 at 2.53 and 4 at 2.54 Å) and 4 Ti at 2.54 Å [cuboctahedron]", "Ni4": "8 Ni (2 at 2.53, 4 at 2.54 and 2 at 2.56 Å), 2 Ti at 2.56 Å and 2 Ta at 2.56 Å [cuboctahedron]"}, "shortest_distances_of_other_pairs_Å": {"Ti–Ti": 3.51, "Ta–Ta": 3.6, "Ti–Ta": 3.64}, "lowest_mixture_of_other_formulas": [{"formula": "TiNi3", "space_group": "P6_3/mmc", "share_of_atoms": 0.667, "formation_energy_eV_per_atom": -0.465, "structure_is_from": "the Materials Project"}, {"formula": "TaNi3", "space_group": "I4/mmm", "share_of_atoms": 0.333, "formation_energy_eV_per_atom": -0.341, "structure_is_from": "the Materials Project"}], "energy_above_that_mixture_meV_per_atom": 69}, "notes_on_the_results": {"notes": ["No lower state came from starting with parallel or opposed spins."]}, "run_times": {"relaxation_and_ground_state": ["The learned potential PET-OMat, first guess at the structure, which DFT may not use (12 atoms): 11 s on 4 vCPUs (AMD EPYC).", "r²SCAN single point, 16 runs (12 atoms): from 17 s to 78 s (both of those: 256 k-points, spin-polarised, light settings) on 4 vCPUs (Intel Xeon), summing to 9.7 min.", "r²SCAN single point, 4 runs (24 atoms, 128 k-points, spin-polarised, light settings): 14 to 27 s each on 16 vCPUs (Intel Xeon), summing to 82 s.", "r²SCAN relaxation (12 atoms, 256 k-points, 6 steps): 12 s on 16 vCPUs (Intel Xeon).", "r²SCAN single point with band energies (12 atoms, 324 k-points, bands at 170 k-points): 18 s on 16 vCPUs (Intel Xeon).", "r²SCAN single point with density of states (12 atoms, 128 k-points, 1,024-point k-mesh for the density of states): 28 s on 4 vCPUs (Intel Xeon).", "r²SCAN+SOC single point with density of states (12 atoms, 128 k-points, 1,024-point k-mesh for the density of states): 32 s on 16 vCPUs (Intel Xeon).", "Together these used 80 vCPU-minutes."]}}